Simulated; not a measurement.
{"formula": "MgRhGa2", "space_group": "Cmcm", "property": "relaxed structure and formation energy", "method": {"name": "r²SCAN", "program": "dft", "known_error": "On alloys and other crystals with few anions or none in our tests, it missed measured formation enthalpies by 0.05 eV per atom and volumes by 1.5% on average. Its competing phases and elements may have used any of our builds. Put on one zero, their energies agreed within 0.13 meV per atom in nine of ten, but about one magnetic run in fifty ended in another state."}, "notes": ["The hull is built from a list of measured and predicted phases of these elements, in the same method. Most of those were relaxed by a learned potential and then loosely by DFT, which in a few left the potential's cell as it was.", "In our tests the cohesive energies of 22 transition metals missed by 0.4 eV per atom on average, and a compound carries its elements' errors in proportion.", "The states at the Fermi level are averaged over about 0.1 eV.", "The formation energy is relative to hcp Mg, fcc Rh and α-Ga."], "caution": "Some of these results are doubtful; see the notes after them.", "structure": {"cell": {"a": 3.118, "b": 9.789, "c": 8.272}, "sites": [["Mg", "4c", 0, 0.0435, 0.25], ["Rh", "4c", 0, 0.7679, 0.25], ["Ga", "8f", 0, 0.3619, 0.0312]], "relaxed_in": "r²SCAN", "before_relaxation": {"source": "a calculated one from the Alexandria database", "space_group": "Cmcm", "cell": {"a": 3.73, "b": 9.425, "c": 7.72}, "sites": [["Mg", "4c", 0, 0.0596, 0.25], ["Rh", "4c", 0, 0.7749, 0.25], ["Ga", "8f", 0, 0.3589, 0.048]]}}, "values": {"formation_energy_eV_per_atom": -0.528, "energy_above_hull_meV_per_atom": 44, "cohesive_energy_eV_per_atom": 3.74, "band_gap_eV": 0.0, "states_at_fermi_level_per_eV_per_atom": 0.34, "unenhanced_sommerfeld_coefficient_mJ_per_K2_per_mol_of_atoms": 0.81, "density_g_per_cm3": 7.01, "volume_Å3_per_atom": 15.78, "magnetic_order": "none", "dimensions_of_bonding": 3, "is_polar": false, "nearest_neighbours_Å": {"Rh–Ga": 2.56, "Mg–Rh": 2.69}, "neighbours": {"Mg": "3 Rh (2 at 2.69 and 1 at 2.70 Å), 8 Ga (4 at 2.95 and 4 at 2.98 Å) and 2 Mg at 3.12 Å", "Rh": "6 Ga (4 at 2.56 and 2 at 2.65 Å), 3 Mg (2 at 2.69 and 1 at 2.70 Å) and 2 Rh at 3.12 Å", "Ga": "3 Rh (2 at 2.56 and 1 at 2.65 Å), 5 Ga (2 at 2.74, 1 at 2.75 and 2 at 3.12 Å) and 4 Mg (2 at 2.95 and 2 at 2.98 Å) [anticuboctahedron]"}, "lowest_mixture_of_other_formulas": [{"formula": "Mg2Rh2Ga3", "space_group": "C2/m", "share_of_atoms": 0.56, "formation_energy_eV_per_atom": -0.562, "structure_is_from": "OQMD"}, {"formula": "Mg3Rh2Ga7", "space_group": "C2/c", "share_of_atoms": 0.36, "formation_energy_eV_per_atom": -0.427, "structure_is_by_analogy": true}, {"formula": "Rh3Ga5", "space_group": "P-1", "share_of_atoms": 0.08, "formation_energy_eV_per_atom": -0.633, "structure_is_from": "the Materials Project"}], "energy_above_that_mixture_meV_per_atom": -9}, "notes_on_the_results": {"notes": ["DFT reaches this structure both by itself and after a learned potential has taken the relaxation's first steps. No distortion of lower symmetry was looked for, except any that an order of spins or orbitals brings, so the crystal may be unstable against one.", "The crystal's relaxation moved far from the starting structure.", "The crystal lies 44 meV per atom above another structure of this formula, one built by analogy with a form of MgCoGa₂, in space group P2_1/c. That structure has a formation energy of −0.572 eV per atom and 16.2 Å³ per atom, and is listed with 16 atoms in its primitive cell. On its own mesh of k-points, that structure's gap is zero in r²SCAN.", "No lower state came from starting with parallel or opposed spins."]}, "run_times": {"relaxation_and_ground_state": ["The learned potential PET-MAD, first guess at the structure, which DFT may not use (8 atoms): 15 s on 4 vCPUs (AMD EPYC).", "r²SCAN single point, 7 runs (8 atoms): from 8 s (288 k-points, light settings) to 29 s (288 k-points, spin-polarised, light settings) on 4 vCPUs (Intel Xeon), summing to 2.1 min.", "r²SCAN single point, 4 runs (16 atoms, 144 k-points, spin-polarised, light settings): 5 to 13 s each on 16 vCPUs, summing to 41 s.", "r²SCAN relaxation, 2 runs (8 atoms, 6 steps): 4 s (288 k-points) and 17 s (800 k-points) on 16 vCPUs.", "r²SCAN relaxation, 3 runs (8 atoms): from 9 s (108 k-points, 2 steps) to 24 s (120 k-points, 7 steps) on 4 vCPUs (Intel Xeon), summing to 48 s.", "r²SCAN single point with band energies (8 atoms, 432 k-points, bands at 318 k-points): 5 s on 16 vCPUs (AMD EPYC).", "Together these used 30 vCPU-minutes."]}}